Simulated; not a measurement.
{"formula": "Ca2AuZn3Ge4", "space_group": "P-4m2", "property": "Mössbauer parameters", "of": {"nucleus": "197Au"}, "method": {"name": "r²SCAN", "program": "dft", "known_error": "Those of linear gold(I) were 11 to 38% too small, and those of square-planar gold(III) up to 1.9 mm/s off, most of all where the measured one is near zero."}, "notes": ["Spin–orbit coupling is left out, which can move the gradients at and beside Au. In our tests it moved some heavy elements' by next to nothing, and Bi's in Bi₂Se₃ by over half."], "values": {"sites": {"Au": {"isomer_shift_mm_per_s": null, "quadrupole_splitting_mm_per_s": -0.86, "Vzz_1e21_V_per_m2": -8.12, "asymmetry": 0, "Vzz_axis": "along c"}}}, "structure": {"cell": {"a": 4.253, "c": 10.731}, "sites": [["Ca", "2g", 0, 0.5, 0.2438], ["Au", "1a", 0, 0, 0], ["Zn", "1b", 0.5, 0.5, 0], ["Zn", "2g", 0, 0.5, 0.6353], ["Ge", "1c", 0.5, 0.5, 0.5], ["Ge", "1d", 0, 0, 0.5], ["Ge", "2g", 0, 0.5, 0.8602]], "relaxed_in": "r²SCAN", "starting_structure": "a calculated one from the Alexandria database"}, "ground_state": {"method": "r²SCAN", "program": "dft", "energy_above_hull_meV_per_atom": 57, "magnetic_order": "none"}, "notes_on_the_results": {"notes": ["The parameters are for atoms at rest. Velocities are for the γ ray of 77.3 keV. The splitting has the sign of eQVzz, for the ground level's tabulated quadrupole moment Q of +547 mb (Stone, IAEA, INDC(NDS)-0833, 2021).", "At Au the isomer shift comes out as +2.01 mm/s.", "By Löwdin's projections in the DFT code, Au's d orbitals hold 9.63 electrons, and dxy + dx²−y² − (dxz + dyz)/2 − dz² is +0.04, with z along the axis of Vzz. These counts move charge from anions to cations, so they compare only between sites with like neighbours, and to about 0.03 electron. A positive imbalance makes Vzz more positive, but uneven p orbitals, which aren't counted, often outweigh it.", "The isomer shift is against a source in Pt, from the density at the nucleus by a straight line that is fitted to the measured shifts of 12 sites. It misses those by nearly a fifth of their range, so the shift isn't given as a value."]}, "run_times": {"this_property": ["r²SCAN single point with electric field gradients (10 atoms, 1,960 k-points): 91 s on 4 vCPUs (Intel Xeon).", "r²SCAN single point with electric field gradients on a coarser k-mesh as a check (10 atoms, 968 k-points): 44 s on 4 vCPUs (Intel Xeon).", "r²SCAN single point (10 atoms, 432 k-points): 35 s on 4 vCPUs (AMD EPYC).", "Together these used 11 vCPU-minutes."]}}